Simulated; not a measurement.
{"formula": "Na3SmMn3O3(AsO4)3", "space_group": "P6_3/m", "property": "magnetic ordering temperature, exchange couplings and magnons", "method": {"name": "r²SCAN+U (U = 1.7 eV on Mn) fit to collinear orders' energies, with a classical Monte Carlo", "program": "Our DFT code and UppASD 6.0.2", "known_error": "On oxides and fluorides with a U it was mostly too low, and came within a quarter of the measured ordering temperature for 7 of 9 in our first test but only 1 of 11 in a second, where it gave 0.1 to 2 times the measured one, and it was far too high for a ferromagnetic iodide."}, "notes": ["The couplings are from the energies of collinear orders, with the relaxed crystal held. 11 runs were made, in cells of up to 100 atoms. The k-meshes have 8 to 16 points.", "The Curie–Weiss temperature is much rougher than an ordering temperature, and can have the wrong sign where couplings compete.", "A coupling's neighbours are the number of such pairs that an atom of its first site has, on average.", "With the same couplings, quantum spins S would have mean-field and Curie–Weiss temperatures (S + 1)/S times as large as these classical ones.", "With a U the couplings and magnons may still be too strong. Classical spins order too low, which can hide that in the temperature.", "The remaining notes are on the crystal's structure and ground state.", "Sm is calculated as trivalent, with its 4f electrons held in the core, so their moment and levels are left out. Its PAW file is pslibrary's, regenerated with an added f projector that was set by agreement with VASP.", "Sm's empty 4f level may really lie below the conduction band, and narrow the gap.", "In our tests on oxides, the gap in r²SCAN with a U missed measured ones by 0.5 eV on average, and was about as often too wide as too narrow.", "r²SCAN+U can choose the wrong magnetic order, or give one to a crystal that really has none."], "structure": {"cell": {"a": 11.114, "c": 6.005}, "sites": [["Na", "6h", 0.1024, 0.2628, 0.25], ["Sm", "2c", "1/3", "2/3", 0.25], ["Mn", "6g", 0.5, 0, 0], ["As", "6h", 0.3993, 0.2134, 0.25], ["O", "6h", 0.0868, 0.6136, 0.25], ["O", "6h", 0.2294, 0.1532, 0.25], ["O", "6h", 0.4164, 0.0707, 0.25], ["O", "12i", 0.1754, 0.4837, 0.5199]], "relaxed_in": "r²SCAN+U (U = 1.7 eV on Mn)", "starting_structure": "a measured one from the Crystallography Open Database"}, "values": {"curie_temperature_without_4f_moments_K": 35, "mean_field_temperature_without_4f_moments_K": 129, "curie_weiss_temperature_without_4f_moments_K": 129, "model_keeps_the_order": true, "magnon_bandwidth_meV": 34, "spin_wave_stiffness_meV_Å2": 14, "exchange_stiffness_pJ_per_m": 0.21, "mean_spins_with_what_they_induce_μB": {"Mn": 4.0}, "chief_couplings": [{"pair": "Mn–Mn", "distance_Å": 3.0, "neighbours": 2, "J_meV": 16.5}, {"pair": "Mn–Mn", "distance_Å": 5.56, "neighbours": 4, "J_meV": 0.07}, {"pair": "Mn–Mn", "distance_Å": 6.01, "neighbours": 2, "J_meV": -0.7}, {"pair": "Mn–Mn", "distance_Å": 6.32, "neighbours": 4, "J_meV": 0.34}, {"pair": "Mn–Mn", "distance_Å": 6.32, "neighbours": 4, "J_meV": 0.02}]}, "ground_state": {"method": "r²SCAN+U", "program": "our DFT code", "energy_above_hull_meV_per_atom": 0, "magnetic_order_without_4f_moments": "ferromagnetic"}, "notes_on_the_results": {"notes": ["They are fitted to E = −Σ J e·e over pairs of unit vectors, so a positive J favours parallel spins. There are 5 couplings, out to 6.3 Å, which take in those of longer bonds. The fit misses the energies by 0.01 meV per spin, where those energies span 34 meV per spin. The 4f spins of Sm are left out, since those electrons are held in the core. So these results are for the other spins alone. In the real crystal the 4f spins couple to those, which can change the order, its temperature and its magnons, most where the other spins' own couplings are weak.", "All of one atom's couplings add up to: Mn +33.3 meV.", "In the model this order is stable against every small turn, so no spiral, canting or other order lies lower.", "The magnons are from linear spin-wave theory without anisotropy. Their stiffness is the geometric mean of three principal values that run from 6.5 to 65 meV Å²."]}, "run_times": {"this_property": ["Our DFT code, r²SCAN+U single point, 11 runs (spin-polarised): from 16 s (50 atoms, 16 k-points) to 59 s (100 atoms, 8 k-points) on 16 vCPUs, summing to 5.1 min.", "UppASD, classical Heisenberg Monte Carlo temperature scan with the model's ground state and spin waves (6 spins and 48 couplings per cell, supercells of some thousands of spins): 15 s on 16 vCPUs (Intel Xeon).", "Together these used 85 vCPU-minutes."]}}